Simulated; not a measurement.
{"formula": "BaMgSn", "space_group": "P6_3/mmc", "property": "orbital make-up of the electronic states", "method": {"name": "r²SCAN, with Löwdin's projections of the states", "program": "our DFT code", "known_error": "In our tests on 61 crystals, our DFT code and VASP agreed within 0.05 eV on a centre and 1 point on a share nine times in ten, but another choice of orbitals often changes a share by 10 to 60% of itself, and typically moves a centre by 0.1 eV, or by 0.3 for an early metal's d and 0.7 for a metal's p."}, "notes": ["Our DFT code projects the states on free atoms' orbitals, made orthogonal by Löwdin's method, and our own script averages over energy, so counts and shares are approximate.", "A shell's centre is the mean energy of the middle 80% of its filled states, over all its element's atoms, and its marks are the means around their 10% and 90% points. Its count includes its share of the bonds, so a formally empty shell has one too.", "Energies are from the valence-band top, and states are counted down to −17 eV. A shell may have gaps between its marks, so its centre is a mean and needn't be a level. Weight in a distant band can pull a mark far out, and the centre too.", "The shares of the highest filled and the lowest empty state are means over any states that are degenerate with them. Those within 0.3 eV can differ, since a flatter band nearby can outweigh that state.", "The rest of the states lies in shells that aren't named, such as most elements' outer s, or in no orbital, as between the atoms. Most metals' empty p shells aren't projected on, so their neighbours' counts and shares take in part of that weight.", "The empty d shell of Ba is projected on for the shares, and not for the counts.", "The d shell of Ba is wide enough to take in part of the neighbours' states, so its weight in the filled states can be too high.", "These states are calculated without spin–orbit coupling, which would split Ba 5p and Sn 5p, and could mix or swap the make-up of the band edges."], "caution": "The crystal's structure or ground state is in some doubt; see the notes after the results.", "values": {"filled_shells": {"Ba 5p": {"electrons_per_atom": 6.0, "centre_eV": -14.13, "lower_mark_eV": -14.3, "upper_mark_eV": -14.0}, "Sn 5s": {"electrons_per_atom": 1.7, "centre_eV": -7.03, "lower_mark_eV": -7.4, "upper_mark_eV": -5.2}, "Sn 5p": {"electrons_per_atom": 4.4, "centre_eV": -1.47, "lower_mark_eV": -3.2, "upper_mark_eV": -0.6}}, "shares_within_0.3_eV_of_the_valence_band_top_percent": {"Sn 5p": 82, "Ba 5d": 12, "the rest": 6}, "shares_within_0.3_eV_of_the_conduction_band_bottom_percent": {"Ba 5d": 65, "Sn 5p": 7, "the rest": 27}, "shares_of_the_highest_filled_state_percent": {"Sn 5p": 91, "Ba 5d": 4, "the rest": 5}, "shares_of_the_lowest_empty_state_percent": {"Ba 5d": 50, "Sn 5p": 13, "the rest": 36}}, "structure": {"cell": {"a": 4.956, "c": 19.995}, "sites": [["Ba", "2a", 0, 0, 0], ["Ba", "2b", 0, 0, 0.25], ["Mg", "4f", "1/3", "2/3", 0.1222], ["Sn", "4f", "1/3", "2/3", 0.623]], "relaxed_in": "r²SCAN", "starting_structure": "a calculated one from the Alexandria database"}, "ground_state": {"method": "r²SCAN", "program": "our DFT code", "energy_above_hull_meV_per_atom": 91, "magnetic_order": "none"}, "notes_on_the_results": {"notes": ["The highest energy at which Ba 5p holds most of the states is −13.93 eV, and the next band begins 6.00 eV above that.", "The remaining notes are on the crystal's structure and ground state.", "The crystal lies 91 meV per atom above another structure of this formula, in space group P4/nmm.", "In r²SCAN, a gap as narrow as this crystal's is often half the real one, or less.", "Spin–orbit coupling takes the ground state's density of states at the Fermi level from 0.00 to 0.08 per eV per atom."]}, "run_times": {"this_property": ["Our DFT code, r²SCAN single point with density of states, 2 runs (12 atoms, 192 k-points, 507-point k-mesh for the density of states): 13 to 28 s each on 16 vCPUs.", "Of these, the runs added for the analysis of the shells (methods run: r²SCAN) used 3.5 vCPU-minutes.", "Of these, the runs added for the analysis of the band edges (methods run: r²SCAN) used 7.5 vCPU-minutes.", "A calculation may also rest on runs that weren't added for it."]}}